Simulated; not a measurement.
{"formula": "Ba2ScSbO6", "space_group": "Fm-3m", "property": "point defect", "of": {"defect": "N on O's site"}, "method": {"name": "DD-RSH-CAM supercell at one k-point, with the atoms held where r²SCAN left them after a search in PBEsol, and corrected for its size", "program": "Our DFT code for the hybrid's energies, with VASP 6.6.1 for the search and the defect's orbitals, our DFT code for the band gap and the permittivities, and pydefect 0.10.1 for the correction", "known_error": "Four deep acceptors' levels were 0.4 to 1.2 eV deeper than measured. Those checks against measurement, and any on this hybrid's levels in the notes, took its energies from VASP, and weren't repeated with our DFT code's, which are used here."}, "notes": ["Charges from +1 to −1 were calculated, in a supercell of 60 atoms whose images lie 10.1 Å apart. There, at one mean-value k-point, away from Γ, VASP relaxed eight defect structures with PBEsol, and then, with r²SCAN, the best at each charge that the defect held. A relaxation stops, often at its first step in the second functional, once it is predicted to gain under 4 meV more in the first or 8 meV in the second, and that gain is counted. One that runs out of steps may have up to 50 meV left. The size correction (after Kumagai and Oba) uses a static permittivity of 20.", "Each charge's spin was chosen at a k-point that splits degenerate levels, and in PBEsol unless another came close there, so a higher one may be the true one. Only the nearest neighbours are listed, so longer bonds may be left out.", "In our tests on nine oxides of Zn, Cd or main-group metals, DD-RSH-CAM's gap was always wider than the measured one, by 0.7 eV on average. So this gap may be too wide, and levels may lie nearer one edge or both than is given.", "The remaining notes are on the crystal's structure and ground state.", "The gap in r²SCAN is typically 20 to 30% too narrow, by our tests."], "caution": "Some of these results are doubtful; see the notes after them.", "structure": {"cell": {"a": 8.221}, "sites": [["Ba", "8c", 0.25, 0.25, 0.25], ["Sc", "4a", 0, 0, 0], ["Sb", "4b", 0.5, 0.5, 0.5], ["O", "24e", 0.257, 0, 0]], "relaxed_in": "r²SCAN", "starting_structure": "a calculated one from the Materials Cloud three-dimensional crystals database, as copied in the data set Massive Atomic Diversity"}, "values": {"host_band_gap_eV": 6.84, "stable_charges": [1, 0, -1], "transition_levels": [{"charges": "+1/0", "above_valence_band_eV": 2.24, "below_conduction_band_eV": 4.6}, {"charges": "0/-1", "above_valence_band_eV": 3.18, "below_conduction_band_eV": 3.66}]}, "ground_state": {"method": "r²SCAN", "program": "our DFT code", "energy_above_hull_meV_per_atom": 0, "magnetic_order": "none"}, "notes_on_the_results": {"notes": ["VASP then ran DD-RSH-CAM on three of the defect's structures and on the perfect cell, with the atoms held. Those are the states that were stable in r²SCAN or might become so, and the hybrid hasn't tested any other charge. The valence-band top is the perfect cell's highest level, moved by r²SCAN's step from its k-point to the true top, and the gap of 6.8 eV is DD-RSH-CAM's by our DFT code. These values leave out spin–orbit coupling, which hardly changes the ground state's gap. DD-RSH-CAM's share of exact exchange falls from 100% at short range to 24% at long range, which is the inverse of the crystal's electronic permittivity, and is half way between at 0.3 Å. Our DFT code then ran each of VASP's DD-RSH-CAM supercells again, with its own PAW files, starting from VASP's spins, and sought no other spin. The hybrid's energies and forces, the potentials for its size corrections and the perfect cell's levels are all our DFT code's. VASP's runs give only the shapes and heights of the defect's orbitals, which decide whether a state counts, and the atoms' shares of the spin.", "As the Fermi level rises through the gap, the defect's charge goes from +1 to 0, then −1. (+1/0) lies 2.24 eV above the valence-band top and 4.60 eV below the conduction-band bottom. (0/−1) lies 3.18 eV above the valence-band top and 3.66 eV below the conduction-band bottom.", "Counting from the valence-band top, the study from r²SCAN's energies, in HSE06's gap of 5.3 eV, has (+1/0) at 1.32 eV; (0/−1) at 2.19 eV. That puts (+1/0) 4.02 eV and (0/−1) 3.16 eV below HSE06's conduction-band bottom. That study's figures are by VASP.", "At a charge of −1, it has 1 Sb at 1.98 Å, 1 Sc at 2.03 Å and 4 Ba at 2.88 Å, where O had 1 Sb at 2.00 Å, 1 Sc at 2.11 Å and 4 Ba at 2.91 Å. At a charge of 0, with one unpaired electron and 79% of the atoms' spin on one N, it has 1 Sb at 2.04 Å, 1 Sc at 2.17 Å and 4 Ba at 2.94 Å, where O had 1 Sb at 2.00 Å, 1 Sc at 2.11 Å and 4 Ba at 2.91 Å. At a charge of +1, with two unpaired electrons and 78% of the atoms' spin on one N, it has 1 Sb at 2.10 Å, 1 Sc at 2.25 Å and 4 Ba at 2.97 Å, where O had 1 Sb at 2.00 Å, 1 Sc at 2.11 Å and 4 Ba at 2.91 Å.", "At a charge of +1, DD-RSH-CAM leaves a force of 1.1 eV/Å, net of any in the perfect cell, on an atom, so that state might gain up to some tenths of an eV by relaxing."]}, "run_times": {"this_property": ["Our DFT code, r²SCAN DFPT permittivity and Born charges with their ground state (10 atoms, 4×4×4 k-mesh, further k-points of its own for the field's response): 12 s on 4 vCPUs (Intel Xeon 6975P-C).", "Our DFT code, RPA@r²SCAN dielectric matrix at one q-point with its ground state (10 atoms, 4 k-points, 1,247 empty bands, 150 eV screening cutoff): 14 s on 16 vCPUs (Intel Xeon).", "Our DFT code, DD-RSH-CAM single point (10 atoms, 4×4×4 k-mesh): 24 s on 16 vCPUs (Intel Xeon).", "Our DFT code, HSE06 single point (10 atoms, 4×4×4 k-mesh): 12 s on 16 vCPUs (Intel Xeon).", "Our DFT code, r²SCAN single point with band energies (10 atoms, 5×5×5 k-mesh, bands at 4 k-points): 8 s on 4 vCPUs (Intel Xeon).", "Our DFT code, r²SCAN DFPT Γ-point phonons, permittivity and Born charges with their ground state (10 atoms, 4×4×4 k-mesh, further k-points of its own for the field's response): 37 s on 4 vCPUs (AMD EPYC).", "pydefect, finite-size charge corrections, 12 runs: 2 to 5 s each on 4 vCPUs, summing to 31 s.", "Our DFT code, DD-RSH-CAM single point of a supercell, 4 runs (60 atoms, 1 k-point): from 4.9 min to 15 min (spin-polarised) on 4 vCPUs (Intel Xeon), summing to 35 min.", "Its runs, timed or not, include those on the perfect crystal, and the semilocal search for the defect's structures."]}}